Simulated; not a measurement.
{"formula": "SrMoO4", "space_group": "Cmcm", "property": "Bader charges", "method": {"name": "r²SCAN, with Bader's analysis of the density", "program": "our DFT code", "known_error": "In our tests on over 100 crystals, our DFT code's and VASP's mean charges of an element differed by 0.01 e in the median, and by about 0.3 e at most, in perchlorates, where our DFT code's match a calculation with all the electrons."}, "notes": ["A Bader charge is not an oxidation state: in a salt it's usually smaller, and in an alloy it also counts how the atoms share the space.", "Our own script averages the atoms' charges, and gives any maximum of the density on a bond between two like atoms of a non-metal or metalloid to those atoms.", "The remaining notes are on the crystal's structure and ground state.", "In a wide-gap oxide of Ti, V, Nb, Ta, Mo or W, the gap in r²SCAN is typically 0 to 15% below the measured edge of absorption, by our tests."], "values": {"mean_charges_e": {"Sr": 1.69, "Mo": 2.69, "O": -1.1}, "mean_basin_volumes_Å3": {"Sr": 17.0, "Mo": 10.9, "O": 17.9}}, "structure": {"cell": {"a": 7.632, "b": 6.79, "c": 7.669}, "sites": [["Sr", "4c", 0, 0.1236, 0.25], ["Mo", "4c", 0, 0.6313, 0.25], ["O", "8f", 0, 0.2106, 0.5669], ["O", "8g", 0.1847, 0.474, 0.25]], "relaxed_in": "r²SCAN", "starting_structure": "a calculated one from the Open Quantum Materials Database"}, "ground_state": {"method": "r²SCAN", "program": "our DFT code", "energy_above_hull_meV_per_atom": 64, "magnetic_order": "none"}, "notes_on_the_results": {"notes": ["The remaining notes are on the crystal's structure and ground state.", "The crystal lies 64 meV per atom above another structure of this formula, one from the Materials Project in space group I4_1/a."]}, "run_times": {"this_property": ["Our DFT code, r²SCAN single point with Bader charges (12 atoms, 192 k-points): 13 s on 4 vCPUs (AMD EPYC)."]}}